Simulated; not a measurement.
{"formula": "Hf3SnO8", "space_group": "P2", "property": "point defect", "of": {"defect": "Nb on Hf's site", "site": ["Hf", "1a", 0, 0, 0]}, "method": {"name": "r²SCAN supercell at one k-point, searched from several starting structures in PBEsol, relaxed in VASP, given its energies by single points in our DFT code, corrected for its size, and set against HSE06's band edges", "program": "VASP 6.6.1 for the supercells' structures, with our DFT code for their energies, our DFT code for the band edges and the permittivity, and pydefect 0.10.1 for the correction", "known_error": "Twenty donors' levels were 0.15 eV from measured ones on average, but the seven deeper than 0.1 eV were 0.4 off and the worst 1.4; formation energies were 0.5 eV off for Schottky and Frenkel pairs, nearly all in halides, and a like calculation of neutral oxygen vacancies was 0.8 eV off. All those tests but the oxygen vacancies' had VASP's energies for the supercells, and not our DFT code's. The cells weren't relaxed again in our DFT code, which would usually change the energies only slightly. A capture's relaxation and emission peak are more sensitive to that."}, "notes": ["Where Nb has a partly filled d or f shell, its levels are less sure, since r²SCAN misplaces such a shell.", "Each charge's spin was chosen at a k-point that splits degenerate levels, and in PBEsol unless another came close there, so a higher one may be the true one. Only the nearest neighbours are listed, so longer bonds may be left out. HSE06 often makes so wide a gap too narrow, by a few tenths of an eV or, in the widest, by over 2 eV, so levels may lie further from one edge or both than is given, and one just inside the true gap may be missed. The edges' error also passes into the formation energies of charged states, and of those with a shallow or localised carrier.", "The remaining notes are on the crystal's structure and ground state.", "The gap in r²SCAN is typically 20 to 30% too narrow, by our tests."], "caution": "Some of these results are doubtful; see the notes after them.", "structure": {"cell": {"a": 4.882, "b": 5.728, "c": 5.217, "beta": 90.51}, "sites": [["Hf", "1a", 0, 0, 0], ["Hf", "1b", 0, 0.6424, 0.5], ["Hf", "1c", 0.5, 0.4998, 0], ["Sn", "1d", 0.5, 0.1474, 0.5], ["O", "2e", 0.2208, 0.7115, 0.83], ["O", "2e", 0.231, 0.9239, 0.329], ["O", "2e", 0.2729, 0.4225, 0.3251], ["O", "2e", 0.2752, 0.2105, 0.8249]], "relaxed_in": "r²SCAN", "starting_structure": "a calculated one from the Materials Project"}, "values": {"host_band_gap_eV": 5.51, "stable_charges": [1, 0], "further_charges_may_be_stable": true, "transition_levels": [{"charges": "+1/0", "above_valence_band_eV": 4.33, "below_conduction_band_eV": 1.17}], "formation_energy_with_fermi_level_at_valence_band_top_eV": {"+1": -3.41, "0": 0.93}, "formation_energy_with_fermi_level_in_mid_gap_eV": -0.65, "growth_for_these_energies": {"favours_the_defect": "most", "chemical_potentials_from_elements_at_0_K_eV": {"Nb": -3.74, "Hf": -6.31}, "in_equilibrium_with": ["the phases into which the crystal would decompose, in its place", "solid HfO₂ from the Materials Project", "solid SnO₂ from the Materials Project", "solid SnNb₂O₆ from the Materials Project"]}, "unpaired_electrons": {"+1": 0, "0": 1}, "capture_of_a_carrier": {"charge_before": 0, "captures": "hole", "zero_phonon_line_eV": 4.33, "relaxation_energy_eV": 0.84, "mean_phonon_energy_meV": 81, "huang_rhys_factor": 10.4, "classical_barrier_to_nonradiative_capture_eV": 3.62, "emission_peak_if_radiative_eV": 3.49, "emission_width_at_300_K_eV": 0.64}}, "ground_state": {"method": "r²SCAN", "program": "our DFT code", "energy_above_hull_meV_per_atom": 34, "magnetic_order": "none"}, "notes_on_the_results": {"notes": ["Charges from +1 to −3 were calculated, in a supercell of 96 atoms whose images lie 11.3 Å apart. There, at one mean-value k-point, away from Γ, VASP relaxed 22 defect structures with PBEsol, and then, with r²SCAN, the best at each charge that the defect held. A relaxation stops, often at its first step in the second functional, once it is predicted to gain under 4 meV more in the first or 8 meV in the second, and that gain is counted. One that runs out of steps may have up to 50 meV left. The size correction (after Kumagai and Oba) uses a static permittivity of 17 to 21 by axis. Of three sites it is on the one that is lowest at a charge of +1, by 0.01 and 0.04 eV in PBEsol. Its other charges were started only there, and on another site its levels may differ.", "Aligned by the mean electrostatic potential, HSE06's valence-band top lies 0.75 eV below r²SCAN's, and its conduction-band bottom 0.34 eV above r²SCAN's, whose gap is 4.41 eV with the supercell's settings. These values leave out spin–orbit coupling, which hardly changes the ground state's gap. Unless it is said below, a deep level stays put while those edges move, so its depth changes by that edge's shift.", "The formation energies and levels are from single points in our DFT code with r²SCAN, at the same k-point, on the structures that VASP relaxed: the perfect cell's and the defect's at charges of +1, 0, −1, −2 and −3. The elements' energies are our DFT code's too, as the chemical potentials are. The structures, the spins, the orbitals that decide which states count and the relaxation that follows a capture are VASP's. So are r²SCAN's own gap and band edges above, and the energy by which the perfect crystal traps a carrier, which therefore compares only roughly with the energies here.", "At a charge of +1, it has 6 O at 1.93 to 2.14 Å, where Hf had 6 O at 2.03 to 2.17 Å. At a charge of 0, with one unpaired electron and 84% of the atoms' spin on one Nb, it has 6 O at 2.00 to 2.16 Å, where Hf had 6 O at 2.03 to 2.17 Å. At a charge of −2, with one unpaired electron and 82% of the atoms' spin on one Nb, it has 6 O at 1.91 to 2.24 Å, where Hf had 6 O at 2.03 to 2.17 Å. At a charge of −3, it has 6 O at 1.88 to 2.24 Å, where Hf had 6 O at 2.03 to 2.17 Å.", "These energies put the crystal 34 meV per atom above its competing phases of other formulas, so it is taken as level with them, which narrows the chemical potentials' range or fixes them.", "At a charge of 0 the defect can capture a hole from the valence-band top, which frees 4.33 eV. The atoms then move, by 1.6 amu^½ Å in mass-weighted distance, and give 0.84 eV to phonons, so the emission peaks at 3.49 eV. Of that relaxation, 0.33 eV is the correction for the cell's size, mostly for the ions' polarisation beyond it. The motion and its forces are only those within the cell. By the forces that set off that motion, the phonons' mean energy is 81 meV, and so the Huang–Rhys factor is 10. That makes the band 0.61 eV wide at half its height in the cold, and 0.64 eV at 300 K. The two states' parabolas cross 3.6 eV up, which is the classical barrier to capture without light. Any error in HSE06's gap passes into these energies. Stiff modes rule the phonons' mean energy, so the Huang–Rhys factor is a lower bound. This isn't the light of a transition within Nb's own d or f shells, which wasn't calculated. The hole is taken from its band's edge, though by this method it first traps itself in this crystal, by 0.74 eV, which would lower the zero-phonon line by as much. In our tests in GaN, this method's emission peaks were 0.15 to 0.9 eV too low.", "At a charge of −2, but for the move of the conduction-band bottom to HSE06's, electrons are bound hardly more deeply than in the perfect crystal, if at all, and may lie on the host. So that charge isn't counted. Whether a charge more negative than 0 is stable isn't known, since that turns on an energy that this method can't give.", "These numbers aren't settled, and are only for information. With the Fermi level at the valence-band top, the formation energy came out at 5.90 eV at a charge of −1, 10.65 eV at −2 and 15.65 eV at −3. Counted from the valence-band top, the runs put the level (0/−2) at 4.87 eV and the level (−2/−3) at 5.00 eV.", "O₂ is taken as no richer than at 1000 K and 1 bar, and all else is at 0 K. With the Fermi level less than 3.41 eV above the valence-band top its energy is below zero, so it would form until it had pushed the Fermi level back."]}, "run_times": {"this_property": ["Our DFT code, r²SCAN single point, 7 runs: from 16 s (12 atoms, 72 k-points) to 5.8 min (96 atoms, 1 k-point, spin-polarised, charged cell) on 4 vCPUs (Intel Xeon), summing to 19 min.", "Our DFT code, HSE06 single point with band energies (12 atoms, 36 k-points, bands at 2 k-points): 48 s on 16 vCPUs (AMD EPYC).", "Our DFT code, r²SCAN single point with band energies (12 atoms, 128 k-points, bands at 4 k-points): 18 s on 4 vCPUs (Intel Xeon 6975P-C).", "Our DFT code, r²SCAN DFPT Γ-point phonons, permittivity and Born charges with their ground state (12 atoms, 72 k-points, further k-points of its own for the field's response): 28 s on 16 vCPUs (AMD EPYC).", "pydefect, finite-size charge corrections, 26 runs: 2 to 3 s each on 4 vCPUs, summing to 54 s.", "Its runs, timed or not, include those on the perfect crystal, and any on an element, but not those behind its hull of competing phases."]}}